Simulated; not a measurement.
{"formula": "Li3CeBi2Se6", "space_group": "C2/m", "property": "electric field gradients and quadrupole couplings", "method": {"name": "r²SCAN", "program": "dft", "known_error": "In our tests on 74 crystals, none a known magnet or with a U, 83 quadrupole couplings lay typically 10% from the measured ones, but small ones can be far off, and in four salts with nearly degenerate d orbitals Fe's Mössbauer splittings were mostly 1.6 to 3 times too large."}, "notes": ["The gradients are for atoms at rest. Vzz is the tensor's principal value of largest size. A coupling is the size of eQVzz/h, for the isotope's tabulated quadrupole moment Q (Stone, IAEA, INDC(NDS)-0833, 2021, and for Bi arXiv:2503.19488). A site's number counts its element's sites in the structure's order. The gradients are calculated with harder PAW data than usual, which can change the gradients at elements other than Bi by about a tenth.", "Spin–orbit coupling is left out, which can move the gradients at and beside Ce and Bi. In our tests it moved some heavy elements' by next to nothing, and Bi's in Bi₂Se₃ by over half.", "The gradients are those of the magnetic state, whose order, uneven filling of the orbitals or slight distortion can give a site a gradient or an asymmetry that the structure's symmetry forbids. Where it makes a site's atoms differ, the largest is given. An NQR line leaves out the hyperfine field of that order, which would split it.", "The remaining notes are on the crystal's structure and ground state.", "r²SCAN leaves the 4f electron of trivalent Ce at the Fermi level, which can make an insulator a metal. A partly filled 4f shell has several states in r²SCAN, and a calculation can end in one that is up to 0.1 eV per atom above the lowest.", "The ground state leaves out spin–orbit coupling, which may narrow or close its gap.", "r²SCAN can choose the wrong magnetic order, or give one to a crystal that really has none."], "caution": "The crystal's structure or ground state is in some doubt; see the notes after the results.", "values": {"sites": {"Li1": {"Vzz_1e21_V_per_m2": -0.045, "asymmetry": 0.36, "isotope": "7Li", "quadrupole_coupling_size_MHz": 0.044, "highest_NQR_line_MHz": 0.022}, "Li2": {"Vzz_1e21_V_per_m2": 0.019, "asymmetry": 0.65, "isotope": "7Li", "quadrupole_coupling_size_MHz": 0.018, "highest_NQR_line_MHz": 0.01}, "Ce": {"Vzz_1e21_V_per_m2": null}, "Bi": {"Vzz_1e21_V_per_m2": 0.95, "asymmetry": 0.28, "Vzz_axis": "towards a neighbouring Se", "isotope": "209Bi", "quadrupole_coupling_size_MHz": 9.72, "highest_NQR_line_MHz": 1.61}, "Se1": {"Vzz_1e21_V_per_m2": -15.1, "asymmetry": 0.11}, "Se2": {"Vzz_1e21_V_per_m2": -14.0, "asymmetry": 0.09}}}, "structure": {"cell": {"a": 7.206, "b": 12.516, "c": 6.995, "beta": 109.61}, "sites": [["Li", "2a", 0, 0, 0], ["Li", "4g", 0, 0.3176, 0], ["Ce", "2d", 0, 0.5, 0.5], ["Bi", "4h", 0, 0.165, 0.5], ["Se", "4i", 0.2469, 0, 0.7619], ["Se", "8j", 0.2463, 0.1684, 0.2394]], "relaxed_in": "r²SCAN", "starting_structure": "a calculated one from the Alexandria database"}, "ground_state": {"method": "r²SCAN", "program": "dft", "energy_above_hull_meV_per_atom": 0, "magnetic_order": "ferromagnetic", "kind_of_order_is_decided_in_this_method": false}, "notes_on_the_results": {"notes": ["In 10²¹ V/m², Vzz comes out as +0.74 (asymmetry 0.43) at Ce. That isn't given as a value, since the f shell may be partly filled, and this calculation can't be relied on for which of its orbitals are filled.", "By Löwdin's projections, Bi's p orbital along the axis of Vzz holds 0.75 electrons, and the two across it 0.75 each on average. These counts move charge from anions to cations, so they compare only between sites with like neighbours, and to about 0.03 electron. In our tests an imbalance of under 0.2 electron followed the gradient poorly.", "The remaining notes are on the crystal's structure and ground state.", "The magnetic order is undecided, since the lowest states are too close to rank with confidence.", "The gap depends on the order: in r²SCAN and on the same k-points, another state, with opposed spins and no net moment, has a gap that is 0.06 eV wider.", "Beside the open 4f shell of trivalent Ce, the gap in r²SCAN usually opens at the 4f levels, and one of this size was typically a third of HSE06's in our tests."]}, "run_times": {"this_property": ["r²SCAN single point with electric field gradients (12 atoms, 192 k-points, spin-polarised, 800 eV cutoff): 5.2 min on 16 vCPUs (Intel Xeon).", "r²SCAN single point (12 atoms, 192 k-points, spin-polarised): 2.1 min on 16 vCPUs (Intel Xeon).", "Together these used 1.9 vCPU-hours."]}}